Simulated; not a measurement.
{"formula": "RuSbP", "space_group": "Pmn2_1", "property": "Seebeck coefficient against doping and temperature", "of": {"carriers": "holes"}, "method": {"name": "Boltzmann equation at a constant relaxation time, on HSE06's bands with spin–orbit coupling, as our own script fitted them to its levels and r²SCAN's", "program": "The DFT code and BoltzTraP2 26.3.1", "known_error": "In our tests on 16 doped crystals with gaps under 1 eV in r²SCAN, it missed 66 measured coefficients by 20 μV/K in the median, and nine in ten by under 70."}, "notes": ["BoltzTraP2 interpolated the bands from 493 k-points that symmetry leaves distinct, and misses further points near the edges by about 1 meV.", "The undoped values hang on the gap, and the coefficient above all on the assumption that electrons and holes have the same relaxation time. At 300 K they hold only for a perfect crystal, since a real one's defects can outnumber so few carriers. At 300 K the coefficient can be tens of μV/K off, since the sums count no state over 18 kT from the Fermi level.", "Each mass is that of one parabolic band with as many holes and the same conductivity or Seebeck coefficient. Those are of the holes alone, and count the undoped crystal's own among them.", "The values without an axis are for grains of all orientations side by side.", "While one sign of carrier conducts, the coefficient depends on how the relaxation time changes with energy, and not on its length. The second set of values has scattering in proportion to the density of states, which in doped crystals missed measurements by more, nearly always falling short, and sometimes had the wrong sign.", "Doping only moves the Fermi level in the static crystal's bands, which is crude at 10²¹ per cm³. Phonon drag and polarons are left out, and whether the crystal can be so doped or so heated isn't calculated."], "caution": "The crystal's structure or ground state is in some doubt; see the notes after the results.", "values": {"net_doping_per_cm3": [1e+18, 1e+19, 1e+20, 1e+21], "seebeck_coefficient_microvolt_per_K": {"300 K": [502, 307, 134, 62], "600 K": [548, 417, 233, 117], "900 K": [72, 393, 310, 164]}, "seebeck_coefficient_with_scattering_by_density_of_states_microvolt_per_K": {"300 K": [442, 249, 88, 2], "600 K": [464, 342, 159, 26], "900 K": [-16, 283, 210, 57]}, "seebeck_coefficient_by_axis_microvolt_per_K": {"a": {"300 K": [502, 307, 142, 77], "600 K": [503, 438, 257, 137], "900 K": [-115, 333, 336, 177]}, "b": {"300 K": [492, 296, 126, 65], "600 K": [532, 413, 232, 117], "900 K": [31, 376, 308, 157]}, "c": {"300 K": [512, 316, 138, 49], "600 K": [583, 411, 222, 105], "900 K": [314, 443, 299, 161]}}, "conductivity_over_relaxation_time_1e18_per_ohm_m_s": {"300 K": [0.043, 0.42, 3.9, 35], "600 K": [0.042, 0.38, 3.7, 34], "900 K": [0.24, 0.42, 3.5, 32]}, "conductivity_over_relaxation_time_by_axis_1e18_per_ohm_m_s": {"a": {"300 K": [0.022, 0.22, 2.0, 25], "600 K": [0.025, 0.21, 2.1, 25], "900 K": [0.22, 0.29, 2.3, 24]}, "b": {"300 K": [0.051, 0.51, 4.3, 41], "600 K": [0.047, 0.43, 4.1, 39], "900 K": [0.29, 0.48, 3.8, 35]}, "c": {"300 K": [0.055, 0.55, 5.3, 38], "600 K": [0.053, 0.5, 4.8, 38], "900 K": [0.22, 0.5, 4.3, 36]}}, "undoped_seebeck_coefficient_microvolt_per_K": {"300 K": -6, "600 K": -11, "900 K": -2}, "undoped_seebeck_coefficient_with_scattering_by_density_of_states_microvolt_per_K": {"300 K": -266, "600 K": -91, "900 K": -76}, "undoped_seebeck_coefficient_by_axis_microvolt_per_K": {"a": {"300 K": -455, "600 K": -273, "900 K": -185}, "b": {"300 K": -120, "600 K": -78, "900 K": -42}, "c": {"300 K": 608, "600 K": 350, "900 K": 261}}, "undoped_conductivity_over_relaxation_time_1e18_per_ohm_m_s": {"300 K": 1.5e-05, "600 K": 0.017, "900 K": 0.24}, "undoped_conductivity_over_relaxation_time_by_axis_1e18_per_ohm_m_s": {"a": {"300 K": 1.2e-05, "600 K": 0.015, "900 K": 0.23}, "b": {"300 K": 1.9e-05, "600 K": 0.021, "900 K": 0.29}, "c": {"300 K": 1.2e-05, "600 K": 0.015, "900 K": 0.2}}, "undoped_carriers_of_each_sign_per_cm3": {"300 K": 170000000000000.0, "600 K": 2.1e+17, "900 K": 3.3e+18}, "fermi_level_below_the_valence_band_top_eV": {"300 K": [-0.09, -0.02, 0.06, 0.26], "600 K": [-0.23, -0.11, 0.02, 0.24], "900 K": [-0.31, -0.22, -0.04, 0.2]}, "conductivity_mass_in_electron_masses": {"300 K": [0.66, 0.66, 0.72, 0.81], "600 K": [0.74, 0.74, 0.77, 0.83], "900 K": [0.8, 0.8, 0.81, 0.88]}, "seebeck_mass_in_electron_masses": {"300 K": [1.1, 1.1, 1.1, 2.1], "600 K": [1.3, 1.3, 1.4, 2.2], "900 K": [1.6, 1.7, 1.7, 2.3]}, "highest_power_factor_over_relaxation_time_1e10_W_per_m_K2_s": {"300 K": 13, "600 K": 47, "900 K": 85}, "doping_at_that_power_factor_per_cm3": {"300 K": 1e+21, "600 K": 1e+21, "900 K": 1e+21}, "seebeck_coefficient_at_that_power_factor_microvolt_per_K": {"300 K": 62, "600 K": 117, "900 K": 164}, "with_a_coefficient_of_at_least_100_microvolt_per_K": {"highest_power_factor_over_relaxation_time_1e10_W_per_m_K2_s": {"300 K": 7.1}, "doping_at_that_power_factor_per_cm3": {"300 K": 1e+20}, "seebeck_coefficient_at_that_power_factor_microvolt_per_K": {"300 K": 117}}, "gap_of_these_bands_eV": 0.61}, "structure": {"cell": {"a": 3.066, "b": 5.561, "c": 6.306}, "sites": [["Ru", "2a", 0, 0.2139, 0], ["Sb", "2a", 0, 0.413, 0.3786], ["P", "2a", 0, 0.063, 0.6466]], "relaxed_in": "r²SCAN", "starting_structure": "a calculated one from the Open Quantum Materials Database"}, "ground_state": {"method": "r²SCAN", "program": "dft", "energy_above_hull_meV_per_atom": 61, "magnetic_order": "none"}, "notes_on_the_results": {"notes": ["The bands are r²SCAN's, corrected by a fit to HSE06's own levels at 75 k-points. Near the edges the fit misses a point that is left out of it by about 8 meV, on average.", "The bands have a gap of 0.61 eV, against a gap of 0.22 eV in r²SCAN with spin–orbit coupling.", "Within 0.3 eV of their top, the valence bands have maxima at a point near k = (0.09, 0.39, 0) (4 valleys, in one spin–orbit branch), at a point near k = (0.08, 0.5, 0) (2 valleys, in one spin–orbit branch, 0.08 eV lower), at a point near k = (0.16, 0.5, 0.45) (4 valleys, in one spin–orbit branch, 0.16 eV lower), at the zone-boundary point k = (0.5, 0, 0.5) (one valley, 0.23 eV lower) and further off at other points. Here k is in the reciprocal axes of the conventional cell. Valleys with a barrier of under 15 meV between them count as one. Where the coupling parts the spins, a valley that is named for a point may lie beside it.", "The undoped crystal's own electrons and holes change the coefficient by 10 μV/K or more up to 10¹⁸ per cm³ at 600 K and up to 10¹⁹ at 900 K, and the second set's often at heavier doping and lower temperature too. Those values hang on the gap, and on giving electrons and holes the same relaxation time.", "The highest power factor is sought among the dopings of 10¹⁷ to 10²¹ per cm³ that give the coefficient the carriers' own sign, and leave the Fermi level within 0.5 eV of the gap. At 300, 600 and 900 K it is still rising at one of those limits. At 300 K its coefficient is under 100 μV/K in size, so the carriers' own conduction of heat would leave a poor thermoelectric.", "The remaining notes are on the crystal's structure and ground state.", "In r²SCAN, a gap as narrow as this crystal's is often half the real one, or less."]}, "run_times": {"this_property": ["r²SCAN+SOC single point with band energies, 6 runs (6 atoms, 168 k-points): from 13 s (bands at 42 k-points) to 30 s (bands at 102 k-points) on 16 vCPUs (Intel Xeon), summing to 2.4 min.", "r²SCAN+SOC single point with band energies, 2 runs (6 atoms, 168 k-points): 38 s (bands at 16 k-points) and 49 s (bands at 9 k-points) on 4 vCPUs (Intel Xeon).", "Gaussian-process model of a hybrid's correction to the bands, 4 runs: 1 to 2 s each on 4 vCPUs (AMD EPYC), summing to 7 s.", "HSE06+SOC single point with band energies, 3 runs (6 atoms, 54 k-points, light settings): from 86 s to 1.7 min (both of those: bands at 18 k-points) on 16 vCPUs (Intel Xeon), summing to 4.7 min.", "BoltzTraP2, band interpolation and Boltzmann transport (6 atoms, 10 bands, 493 irreducible k-points): 9 s on 4 vCPUs (AMD EPYC).", "BoltzTraP2, band interpolation and search for valleys (6 atoms, 10 bands, 493 irreducible k-points): 6 s on 4 vCPUs (AMD EPYC).", "Together these used 2.0 vCPU-hours."]}}